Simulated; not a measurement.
{"formula": "V5Ge", "space_group": "Cmmm", "property": "electric field gradients and quadrupole couplings", "method": {"name": "r²SCAN", "program": "dft", "known_error": "In our tests on 74 crystals, none a known magnet or with a U, 83 quadrupole couplings lay typically 10% from the measured ones, but small ones can be far off, and in four salts with nearly degenerate d orbitals Fe's Mössbauer splittings were mostly 1.6 to 3 times too large."}, "notes": ["The gradients are for atoms at rest. Vzz is the tensor's principal value of largest size. A coupling is the size of eQVzz/h, for the isotope's tabulated quadrupole moment Q (Stone, IAEA, INDC(NDS)-0833, 2021). A site's number counts its element's sites in the structure's order.", "The gradients are those of the magnetic state, whose order, uneven filling of the orbitals or slight distortion can give a site a gradient or an asymmetry that the structure's symmetry forbids. Where it makes a site's atoms differ, the largest is given. An NQR line leaves out the hyperfine field of that order, which would split it."], "caution": "Some of these results are doubtful; see the notes after them.", "values": {"sites": {"V1": {"Vzz_1e21_V_per_m2": -4.71, "asymmetry": 0.42, "Vzz_axis": "along b", "isotope": "51V", "quadrupole_coupling_size_MHz": 5.92, "highest_NQR_line_MHz": 1.25}, "V2": {"Vzz_1e21_V_per_m2": -3.91, "asymmetry": 0.02, "Vzz_axis": "along a", "isotope": "51V", "quadrupole_coupling_size_MHz": 4.92, "highest_NQR_line_MHz": 1.05}, "V3": {"Vzz_1e21_V_per_m2": -2.13, "asymmetry": 0.2, "Vzz_axis": "along c", "isotope": "51V", "quadrupole_coupling_size_MHz": 2.68, "highest_NQR_line_MHz": 0.571}, "Ge": {"Vzz_1e21_V_per_m2": 4.85, "asymmetry": 0.49, "isotope": "73Ge", "quadrupole_coupling_size_MHz": 23.0, "highest_NQR_line_MHz": 3.76}}}, "structure": {"cell": {"a": 4.134, "b": 12.349, "c": 3.143}, "sites": [["V", "2a", 0, 0, 0], ["V", "4i", 0, 0.3278, 0], ["V", "4j", 0, 0.161, 0.5], ["Ge", "2c", 0.5, 0, 0.5]], "relaxed_in": "r²SCAN", "starting_structure": "a calculated one from the Alexandria database"}, "ground_state": {"method": "r²SCAN", "program": "dft", "energy_above_hull_meV_per_atom": 48, "magnetic_order": "antiferromagnetic", "kind_of_order_is_decided_in_this_method": false}, "notes_on_the_results": {"notes": ["By Löwdin's projections, V1's d orbitals hold 4.08 electrons, and dxy + dx²−y² − (dxz + dyz)/2 − dz² is −0.24, with z along the axis of Vzz; V2's d orbitals hold 3.98 electrons, and dxy + dx²−y² − (dxz + dyz)/2 − dz² is −0.14, with z along the axis of Vzz; V3's d orbitals hold 4.04 electrons, and dxy + dx²−y² − (dxz + dyz)/2 − dz² is −0.07, with z along the axis of Vzz. These counts move charge from anions to cations, so they compare only between sites with like neighbours, and to about 0.03 electron. A positive imbalance makes Vzz more positive, but uneven p orbitals, which aren't counted, often outweigh it.", "At Ge, a coarser mesh of k-points may change the gradient by up to a quarter, or by 0.04 × 10²¹ V/m² where it is small.", "The remaining notes are on the crystal's structure and ground state.", "The magnetic order is undecided, since the lowest states are too close to rank with confidence. Only some starts reach its moments, and DFT often gives such a metal moments that the real one lacks, so this one's may not be real."]}, "run_times": {"this_property": ["r²SCAN single point with electric field gradients, 2 runs (12 atoms, spin-polarised): 17 s (540 k-points) and 48 s (1,152 k-points) on 16 vCPUs (AMD EPYC).", "r²SCAN single point (12 atoms, 540 k-points, spin-polarised): 31 s on 16 vCPUs (AMD EPYC).", "Together these used 26 vCPU-minutes."]}}